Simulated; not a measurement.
{"formula": "C24H34O2S2", "space_group": "P-1", "property": "spin–orbit splittings at the band edges", "method": {"name": "r²SCAN with spin–orbit coupling", "program": "dft", "known_error": "In our tests on 11 semiconductors with no atom heavier than tellurium, r²SCAN's split-off energies were typically 5% under the measured ones (in Carrier and Wei, arXiv:cond-mat/0403409), while its gaps are usually too narrow, and its spin splittings have had only one test against measurement (Sakano et al., arXiv:1205.3005)."}, "notes": ["The bands, and so the gap, were made self-consistent with spin–orbit coupling, with no atom moved.", "The crystal has an inversion, which with time reversal keeps every level twofold, so no band's spins are split.", "Coordinates of k are in the reciprocal axes of the conventional cell.", "The remaining notes are on the crystal's structure and ground state.", "In a crystal of molecules, the gap in r²SCAN+rVV10 was typically 35 to 45% narrower than by G₀W₀ in our tests."], "values": {"r²SCAN_gap_without_the_coupling_eV": 3.06, "r²SCAN_gap_with_the_coupling_eV": 3.06, "valence_top_at": "near k = (0.48, −0.5, 0.46)", "conduction_bottom_at": "zone-boundary point k = (0, 0, 0.5)", "valence_spin_splitting_meV": 0, "valence_spin_splitting_coefficient_α_eV_Å": 0, "conduction_spin_splitting_meV": 0, "conduction_spin_splitting_coefficient_α_eV_Å": 0}, "structure": {"cell": {"a": 4.965, "b": 6.951, "c": 15.914, "alpha": 98.21, "beta": 93.86, "gamma": 96.42}, "sites": [["C", "2i", 0.0653, 0.4902, 0.3492], ["C", "2i", 0.0975, 0.2094, 0.6184], ["C", "2i", 0.1009, 0.398, 0.6004], ["C", "2i", 0.1863, 0.2703, 0.9358], ["C", "2i", 0.1954, 0.5924, 0.2923], ["C", "2i", 0.2041, 0.051, 0.9218], ["C", "2i", 0.2417, 0.0504, 0.5828], ["C", "2i", 0.3773, 0.5186, 0.2272], ["C", "2i", 0.3889, 0.9865, 0.8533], ["C", "2i", 0.4124, 0.303, 0.2253], ["C", "2i", 0.4141, 0.7683, 0.8452], ["C", "2i", 0.4283, 0.088, 0.5144], ["H", "2i", 0.0004, 0.9708, 0.9048], ["H", "2i", 0.0534, 0.3109, 0.9859], ["H", "2i", 0.0819, 0.338, 0.353], ["H", "2i", 0.1073, 0.3183, 0.8775], ["H", "2i", 0.2121, 0.2152, 0.2159], ["H", "2i", 0.221, 0.455, 0.553], ["H", "2i", 0.2104, 0.6851, 0.8335], ["H", "2i", 0.2761, 0.0058, 0.9817], ["H", "2i", 0.2954, 0.5415, 0.164], ["H", "2i", 0.3114, 0.0207, 0.7917], ["H", "2i", 0.3096, 0.1291, 0.4607], ["H", "2i", 0.3871, 0.3533, 0.9544], ["H", "2i", 0.4084, 0.9294, 0.1318], ["H", "2i", 0.4244, 0.7832, 0.4619], ["H", "2i", 0.4231, 0.3927, 0.7616], ["H", "2i", 0.4947, 0.7206, 0.7131], ["H", "2i", 0.5002, 0.2644, 0.0938], ["O", "2i", 0.2105, 0.8906, 0.6078], ["S", "2i", 0.1148, 0.8285, 0.3018]], "relaxed_in": "r²SCAN+rVV10", "starting_structure": "a measured one from the Crystallography Open Database"}, "ground_state": {"method": "r²SCAN+rVV10", "program": "dft", "energy_above_hull_meV_per_atom": 101, "magnetic_order": "none"}, "notes_on_the_results": {"notes": ["Without the coupling, neither edge is a threefold level that lies clear of the other bands, so no split-off energy is given."]}, "run_times": {"this_property": ["r²SCAN single point, 2 runs (62 atoms): 8 s (24 k-points) and 19 s (80 k-points) on 16 vCPUs (AMD EPYC).", "r²SCAN single point with band energies, 2 runs (62 atoms, 24 k-points): 14 s (bands at 36 k-points) and 20 s (bands at 83 k-points) on 16 vCPUs (AMD EPYC).", "r²SCAN+SOC single point with band energies (62 atoms, 24 k-points, with a search for the band edges over many further k-points): 23 s on 16 vCPUs (AMD EPYC).", "Together these used 22 vCPU-minutes."]}}